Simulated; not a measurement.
{"formula": "VAu2", "space_group": "Immm", "property": "relaxed structure and ground state", "method": {"name": "r²SCAN", "program": "dft", "spin_orbit_shift_from": {"band gap": "r²SCAN+SOC", "formation energy": "r²SCAN+SOC"}, "in_general": "The crystal is relaxed with density functional theory in a plane-wave PAW code, using r²SCAN, a meta-GGA functional, with spin. DFT starts from a learned potential's guess (PET-MAD or PET-OMat) where that lies near the starting structure, and from the starting structure too where the guess goes far. A few collinear magnetic orders are tried wherever a moment survives, and the relaxation keeps the starting symmetry unless such an order lowers it. All this is at 0 K, for perfectly ordered crystals, without zero-point energy, spin–orbit coupling, a Hubbard U or long-range dispersion forces.", "caveats": ["In our tests r²SCAN made most magnetic metals' net moments too large, a few by over half. A weak moment can be several times too large, and even a large one may not be real.", "It is sometimes given in Amm2, a subgroup of this structure's Cmcm."]}, "notes": ["In our tests r²SCAN made most magnetic metals' net moments too large, a few by over half. A weak moment can be several times too large, and even a large one may not be real."], "structure": {"cell": {"a": 3.276, "b": 3.567, "c": 8.57}, "sites": [["V", "2a", 0, 0, 0], ["Au", "4i", 0, 0, 0.3368]], "relaxed_in": "r²SCAN", "starting_structure": "a measured one from the Crystallography Open Database", "before_relaxation": {"space_group": "Cmcm", "cell": {"a": 8.482, "b": 4.81, "c": 4.684}, "sites": [["V", "4c", 0, 0.22, 0.25], ["Au", "8g", 0.17, 0.72, 0.25]]}}, "values": {"volume_Å3_per_atom": 16.69, "density_g_per_cm3": 14.76, "formation_energy_eV_per_atom": -0.168, "cohesive_energy_eV_per_atom": 4.01, "band_gap_eV": 0.0, "formation_energy_with_spin_orbit_eV_per_atom": -0.192, "band_gap_with_spin_orbit_eV": 0.0, "magnetic_order": "antiferromagnetic", "net_spin_moment_μB_per_formula_unit": 0.0, "largest_atomic_spin_moment_μB": 2.22}, "measured": ["Measured at an unlisted temperature, in space group Cmcm: a = 8.482 Å, b = 4.810 Å and c = 4.684 Å (Zeitschrift für Metallkunde 53, 433, 1962; COD 1510476). The relaxed volume is 4.8% larger. The relaxed crystal is more symmetric than the measured one: its cell's shape differs by strains of up to 4.7%, and its atoms are displaced by up to 0.15 Å. The measured crystal has twice as many atoms in its primitive cell."], "notes_on_the_results": {"notes": ["Relaxed VAu₂: space group Immm, 3 atoms in the primitive cell, 16.69 Å³ per atom, 14.76 g/cm³", "The crystal began in space group Cmcm with 6 atoms in the primitive cell, and ended within 0.03 Å of this higher symmetry.", "Neighbours: V has 10 Au (8 at 2.80 and 2 at 2.89 Å) and 2 V at 3.28 Å. Au has 5 V (4 at 2.80 and 1 at 2.89 Å) and 7 Au (1 at 2.80, 4 at 2.84 and 2 at 3.28 Å).", "DFT ends in this structure both from the starting structure and from a learned potential's guess.", "Formation energy: −0.168 eV per atom, from bcc V (space group Im-3m) and fcc Au (space group Fm-3m).", "Magnetism: antiferromagnetic, with no net moment. Spins are opposed in all of the V–V pairs at 3.28 Å and in none at 3.57 Å. The spins form alternating (1 0 −1) layers, 3.1 Å apart. The moments within atomic spheres, whose radii are about 0.4 of each atom's shortest bond and so grow with it, are V ±2.22 μB.", "This is the lowest state found from ten collinear starts. On the structure relaxed from parallel spins, rougher runs with fewer k-points give the states these energies in meV per V, by the share of V–V pairs that are opposed: this order (half at 3.40 Å, all at 4.81 Å and half at 4.96 Å), −117; half at 3.40 Å, half at 4.81 Å and 3/4 at 4.96 Å, −92; half at 3.40 Å, half at 4.81 Å and half at 4.96 Å, −88; half at 3.40 Å, half at 4.81 Å and 1/4 at 4.96 Å, −85; all at 3.40 Å, none at 4.81 Å and half at 4.96 Å, −45; parallel, 0. With each relaxed and with the full k-points, this state lies 125 meV per V below parallel spins. The list leaves out further states, from −72 up.", "Band gap (r²SCAN): none, so it is a metal. The density of states at the Fermi level, averaged over about 0.1 eV, is 0.44 per eV per atom.", "In r²SCAN it is a metal with spin–orbit coupling and without it. The coupling hardly changes the density of states at the Fermi level.", "Spin moments in μB with the coupling (and without it, on the same k-mesh), started from the ground state's own along c: V 2.18 (2.21). Orbital moments aren't counted.", "In r²SCAN the coupling lowers the formation energy by 0.024 eV per atom, to −0.192."]}, "run_times": {"this_calculation": ["r²SCAN single point, 10 runs: from 15 s (6 atoms, 300 k-points, light settings) to 45 s (12 atoms, 150 k-points, spin-polarised, light settings) on 4 vCPUs (Intel Xeon), summing to 4.3 min.", "r²SCAN single point, 7 runs (spin-polarised): from 8 s (12 atoms, 160 k-points, light settings) to 22 s (6 atoms, 960 k-points) on 16 vCPUs, summing to 1.9 min.", "r²SCAN relaxation, 8 runs (spin-polarised): from 11 s (6 atoms, 448 k-points, 4 steps) to 92 s (12 atoms, 480 k-points, 5 steps) on 16 vCPUs, summing to 5.0 min.", "r²SCAN relaxation (6 atoms, 144 k-points, spin-polarised, 4 steps): 38 s on 4 vCPUs (Intel Xeon).", "r²SCAN single point with band energies (6 atoms, 960 k-points, bands at 1,102 k-points, spin-polarised): 30 s on 16 vCPUs (AMD EPYC).", "r²SCAN single point with density of states (6 atoms, 192 k-points, 1,536-point k-mesh for the density of states, spin-polarised): 9 s on 16 vCPUs (AMD EPYC).", "r²SCAN+SOC single point with density of states (6 atoms, 192 k-points, 1,536-point k-mesh for the density of states): 2.8 min on 16 vCPUs (AMD EPYC).", "Together these used 3.1 vCPU-hours."]}}